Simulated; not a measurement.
{"formula": "Li8CdTl3", "space_group": "Cm", "property": "orbital make-up of the electronic states", "method": {"name": "r²SCAN, with Löwdin's projections of the states", "program": "our DFT code", "known_error": "In our tests on 61 crystals, our DFT code and VASP agreed within 0.05 eV on a centre and 1 point on a share nine times in ten, but another choice of orbitals often changes a share by 10 to 60% of itself, and typically moves a centre by 0.1 eV, or by 0.3 for an early metal's d and 0.7 for a metal's p."}, "notes": ["Our DFT code projects the states on free atoms' orbitals, made orthogonal by Löwdin's method, and our own script averages over energy, so counts and shares are approximate.", "A shell's centre is the mean energy of the middle 80% of its filled states, over all its element's atoms, and its marks are the means around their 10% and 90% points. Its count includes its share of the bonds, so a formally empty shell has one too.", "In our tests against measurement (in arXiv:1505.05245 and arXiv:2007.11150), r²SCAN put the d states of Zn and Cd 1.6 to 3.2 eV too high.", "Energies are from the Fermi level, and states are counted down to −17 eV. A shell may have gaps between its marks, so its centre is a mean and needn't be a level. Weight in a distant band can pull a mark far out, and the centre too.", "Densities of states are of both spins, and are converged to about 5%, except beside narrow peaks and in dips. Those at the Fermi level are averaged over about 0.1 eV, so beside a steep edge they take in its tail.", "The rest of the states lies in shells that aren't named, such as most elements' outer s, or in no orbital, as between the atoms. Most metals' empty p shells aren't projected on, so their neighbours' counts and shares take in part of that weight.", "These states are calculated without spin–orbit coupling, which would split Tl 6p."], "structure": {"cell": {"a": 9.399, "b": 9.499, "c": 5.554, "beta": 114.87}, "sites": [["Li", "2a", -0.0039, 0, 0.004], ["Li", "2a", 0.1694, 0, 0.6858], ["Li", "2a", 0.5, 0, 1], ["Li", "2a", 0.6688, 0, 0.6901], ["Li", "4b", 0.0815, 0.2514, 0.3439], ["Li", "4b", 0.4111, 0.2488, 0.6609], ["Cd", "2a", 0.3363, 0, 0.3526], ["Tl", "2a", 0.8383, 0, 0.3657], ["Tl", "4b", 0.2424, 0.2466, 0.9882]], "relaxed_in": "r²SCAN", "starting_structure": "a calculated one from the Alexandria database"}, "values": {"filled_shells": {"Cd 4d": {"electrons_per_atom": 10.0, "centre_eV": -8.94, "lower_mark_eV": -9.0, "upper_mark_eV": -8.9}, "Tl 6s": {"electrons_per_atom": 1.5, "centre_eV": -6.55, "lower_mark_eV": -8.2, "upper_mark_eV": -3.0}, "Tl 6p": {"electrons_per_atom": 2.9, "centre_eV": -1.57, "lower_mark_eV": -4.6, "upper_mark_eV": -0.3}}, "states_at_the_fermi_level_per_eV_per_atom": 0.32, "mean_states_per_eV_per_atom_in_ranges_from_the_fermi_level": {"−1.5 to 0 eV": 0.38, "−0.3 to 0 eV": 0.34, "0 to 0.3 eV": 0.28, "0 to 1.5 eV": 0.21}, "shares_at_the_fermi_level_percent": {"Tl 6p": 64, "Tl 6s": 4, "the rest": 32}, "states_at_the_fermi_level_per_eV_per_atom_of_its_element": {"Cd 4d": 0.007, "Tl 6s": 0.046, "Tl 6p": 0.82}}, "ground_state": {"method": "r²SCAN", "program": "our DFT code", "energy_above_hull_meV_per_atom": 11, "magnetic_order": "none"}, "notes_on_the_results": {"notes": ["Within 1.5 eV of the Fermi level the density of states, per eV and atom and averaged over about 0.1 eV, is highest (0.43) at −0.85 eV. It stays above half of that from −2.58 to +0.72 eV, which reaches beyond those 1.5 eV. Within 1.5 eV of the Fermi level it is lowest (0.14) at +1.20 eV."]}, "run_times": {"this_property": ["Our DFT code, r²SCAN single point with density of states (12 atoms, 252 k-points, 1,573-point k-mesh for the density of states): 31 s on 16 vCPUs (AMD EPYC)."]}}